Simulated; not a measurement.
{"formula": "Ta4AlSiC2", "space_group": "P-6m2", "property": "orbital make-up of the electronic states", "method": {"name": "r²SCAN, with Löwdin's projections of the states", "program": "our DFT code", "known_error": "In our tests on 61 crystals, our DFT code and VASP agreed within 0.05 eV on a centre and 1 point on a share nine times in ten, but another choice of orbitals often changes a share by 10 to 60% of itself, and typically moves a centre by 0.1 eV, or by 0.3 for an early metal's d and 0.7 for a metal's p."}, "notes": ["Our DFT code projects the states on free atoms' orbitals, made orthogonal by Löwdin's method, and our own script averages over energy, so counts and shares are approximate.", "A shell's centre is the mean energy of the middle 80% of its filled states, over all its element's atoms, and its marks are the means around their 10% and 90% points. Its count includes its share of the bonds, so a formally empty shell has one too.", "Energies are from the Fermi level, and states are counted down to −17 eV. A shell may have gaps between its marks, so its centre is a mean and needn't be a level. Weight in a distant band can pull a mark far out, and the centre too.", "Densities of states are of both spins, and are converged to about 5%, except beside narrow peaks and in dips. Those at the Fermi level are averaged over about 0.1 eV, so beside a steep edge they take in its tail.", "The rest of the states lies in shells that aren't named, such as most elements' outer s, or in no orbital, as between the atoms. Most metals' empty p shells aren't projected on, so their neighbours' counts and shares take in part of that weight.", "These states are calculated without spin–orbit coupling, which would split Ta 5d."], "values": {"filled_shells": {"Ta 5d": {"electrons_per_atom": 4.0, "centre_eV": -3.7, "lower_mark_eV": null, "upper_mark_eV": -0.7}, "Al 3p": {"electrons_per_atom": 2.2, "centre_eV": -3.42, "lower_mark_eV": -7.3, "upper_mark_eV": -1.6}, "Si 3p": {"electrons_per_atom": 2.8, "centre_eV": -3.86, "lower_mark_eV": -7.7, "upper_mark_eV": -1.1}, "C 2p": {"electrons_per_atom": 3.2, "centre_eV": -5.25, "lower_mark_eV": -7.1, "upper_mark_eV": -3.5}}, "states_at_the_fermi_level_per_eV_per_atom": 0.28, "mean_states_per_eV_per_atom_in_ranges_from_the_fermi_level": {"−1.5 to 0 eV": 0.32, "−0.3 to 0 eV": 0.38, "0 to 0.3 eV": 0.27, "0 to 1.5 eV": 0.45}, "shares_at_the_fermi_level_percent": {"Ta 5d": 76, "Si 3p": 13, "C 2p": 5, "Al 3p": 3, "the rest": 3}, "states_at_the_fermi_level_per_eV_per_atom_of_its_element": {"Ta 5d": 0.43, "Al 3p": 0.063, "Si 3p": 0.3, "C 2p": 0.056}}, "structure": {"cell": {"a": 3.137, "c": 13.121}, "sites": [["Ta", "2g", 0, 0, 0.3539], ["Ta", "2h", "1/3", "2/3", 0.1668], ["Al", "1a", 0, 0, 0], ["Si", "1d", "1/3", "2/3", 0.5], ["C", "2i", "2/3", "1/3", 0.2595]], "relaxed_in": "r²SCAN", "starting_structure": "a calculated one from the Open Quantum Materials Database"}, "ground_state": {"method": "r²SCAN", "program": "our DFT code", "energy_above_hull_meV_per_atom": 65, "magnetic_order": "none"}, "notes_on_the_results": {"notes": ["Part of Ta 5d lies far down, among the s bands, which pull its lower mark down to −8.7 eV, so that isn't given as a value.", "Within 1.5 eV of the Fermi level the density of states, per eV and atom and averaged over about 0.1 eV, is highest (0.72) at +1.40 eV. Within 1.5 eV of the Fermi level it is lowest (0.23) at −1.05 eV."]}, "run_times": {"this_property": ["Our DFT code, r²SCAN single point with density of states (8 atoms, 507 k-points, 2,880-point k-mesh for the density of states): 39 s on 4 vCPUs (AMD EPYC)."]}}